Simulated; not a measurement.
{"formula": "Ba6IrN", "space_group": "C2/m", "property": "Bader charges", "method": {"name": "r²SCAN+rVV10, with Bader's analysis of the density", "program": "our DFT code", "known_error": "In our tests on over 100 crystals, our DFT code's and VASP's mean charges of an element differed by 0.01 e in the median, and by about 0.3 e at most, in perchlorates, where our DFT code's match a calculation with all the electrons."}, "notes": ["Sites are numbered by element in the order of the structure's list, and are given only where an element's atoms differ by 0.05 e or more.", "A Bader charge is not an oxidation state: in a salt it's usually smaller, and in an alloy it also counts how the atoms share the space.", "Our own script averages the atoms' charges, and gives any maximum of the density on a bond between two like atoms of a non-metal or metalloid to those atoms.", "Electrons between the atoms, as in an electride, count as an atom's unless the density has a maximum there.", "The values leave out spin–orbit coupling."], "caution": "The crystal's structure or ground state is in some doubt; see the notes after the results.", "structure": {"cell": {"a": 7.375, "b": 13.64, "c": 7.37, "beta": 109.2}, "sites": [["Ba", "4i", 0.2588, 0, 0.7268], ["Ba", "8j", 0.2274, 0.3595, 0.7389], ["Ir", "2a", 0, 0, 0], ["N", "2d", 0, 0.5, 0.5]], "relaxed_in": "r²SCAN+rVV10", "starting_structure": "a calculated one from the Alexandria database"}, "values": {"mean_charges_e": {"Ba": 0.64, "Ir": -2.02, "N": -1.83}, "charges_of_unlike_sites_e": {"Ba1": 0.32, "Ba2": 0.8}, "mean_basin_volumes_Å3": {"Ba": 47.5, "Ir": 44.6, "N": 20.6}}, "ground_state": {"method": "r²SCAN+rVV10", "program": "our DFT code", "energy_above_hull_meV_per_atom": 79, "magnetic_order": "none", "kind_of_order_is_decided_in_this_method": false}, "notes_on_the_results": {"notes": ["The remaining notes are on the crystal's structure and ground state.", "A rougher run with a net moment of 1 μB held in the primitive cell lay 12.3 meV per atom lower, so a state with moments probably lies lower."]}, "run_times": {"this_property": ["Our DFT code, r²SCAN+rVV10 single point with Bader charges (8 atoms, 288 k-points): 24 s on 16 vCPUs (Intel Xeon)."]}}